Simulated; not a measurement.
{"material": "amorphous Al₇₂B₂₀Ti₈ oxide", "family": "silicate glasses and oxynitrides", "design": {"base": "Al", "second": "B", "second_percent": 20, "third": "Ti", "third_percent": 8, "fourth": null, "fourth_percent": 0, "nitrogen": 0}, "nominal_atomic_percent": {"Al": 28.35, "B": 7.87, "O": 60.63, "Ti": 3.15}, "method": "One cell of this glass, which learned potentials quenched from the melt and DFT then relaxed. One cell's values scatter about the glass's. Springs kept the hot anions from pairing. So fast a quench leaves more disorder than a real glass has, and the composition may really crystallise or unmix. VASP then calculated the cells in r²SCAN+rVV10 at one k-point, without spin. A cell counts as relaxed if no force is over 0.15 eV/Å. A learned potential proposes how the ions follow a strain or a field, and directions in which it slides are pinned. That can leave one cell's modulus a fifth too high. The moduli are Voigt's averages, an upper bound. Neighbours are counted within 1.32 times the cation's usual distance to its three nearest anions, and their means are over the cations. The mean bond length averages each kind of bond's median. The formation energy is from the elements' crystals and molecules, whose runs had their own cutoff and k-meshes, with no correction. The electrons' responses are plain r²SCAN's. The spectrum is of independent electrons on a finer mesh, with the empty bands raised by HSE06's shift. Tauc's line is fitted where α is 30,000 to 200,000 per cm, and no gap is given where it ends well below the cells' lowest transitions. The index is at 633 nm, from ε∞ in a finite field, with that spectrum's dispersion.", "check_against_measurements": {"summary": "Against measurements on dense films and bulk glasses of oxides and oxynitrides, this method's mean error, and its root-mean-square error in a change, were: density 1% low and 5% (45 cases); Young's modulus 18% low and 21% (29 cases); index 1% high and 3% (34 cases); dielectric constant κ 3% low and 37% (76 cases); Tauc gap 13% low and 23% (31 cases, and 1 with no value). Over amorphous materials of all sorts, they were 1% high and 2% for 50 bond lengths, and 1% high and 13% for 53 coordination numbers. No formation energy or thermal conductivity was compared.", "properties": {"density": {"bar": "met", "least_change_taken_as_resolved": "12%"}, "Young's modulus": {"bar": "missed, with an error in a change of 21% (23% among films), against a bar of 11% and 64% for predicting no change", "least_change_taken_as_resolved": "26%"}, "refractive index": {"bar": "missed, with an error in a change of 4.1% among films, against a bar of 3.5% and 19% for predicting no change", "least_change_taken_as_resolved": "7%"}, "dielectric constant κ": {"bar": "missed, with an error in a change of 37% (45% among films), against a bar of 15% and 90% for predicting no change", "least_change_taken_as_resolved": "45%"}, "Tauc gap": {"bar": "missed, with an error in a change of 23%, against a bar of 9% and 39% for predicting no change", "least_change_taken_as_resolved": "26%"}, "mean bond length": {"bar": "missed, with an error in a change of 2.7% among films, against a bar of 2% and 22% for predicting no change", "least_change_taken_as_resolved": "4%"}, "mean coordination number": {"bar": "missed, with an error in a change of 13% (15% among films), against a bar of 10% and 69% for predicting no change", "least_change_taken_as_resolved": "17%"}}}, "atoms_in_the_cell": {"Al": 28, "B": 8, "O": 60, "Ti": 3}, "density_g_per_cm3": 3.059, "youngs_modulus_gpa": 120.452, "mean_coordination": 4.359, "mean_bond_length_angstrom": 1.75, "formation_energy_ev_per_atom": -3.101, "bulk_modulus_gpa": 95.516, "shear_modulus_gpa": 46.693, "failures": [], "structure_from_the_learned_potential": {"cubic_cell_side_angstrom": 10.187, "positions_angstrom": {"Al": [[8.422, 6.514, 7.855], [0.636, 4.923, 0.325], [5.409, 3.798, 4.709], [0.608, 9.332, 1.988], [5.344, 0.211, 0.701], [8.264, 3.702, 1.279], [0.537, 2.171, 2.332], [2.75, 2.591, 0.838], [2.215, 7.444, 10.147], [3.645, 4.656, 9.547], [5.244, 4.471, 2.011], [6.186, 4.825, 8.231], [7.104, 9.808, 8.13], [7.313, 6.247, 0.7], [0.917, 8.044, 7.447], [3.472, 6.658, 7.544], [6.154, 1.316, 2.97], [8.937, 3.1, 8.602], [1.266, 3.291, 8.064], [0.47, 9.044, 4.647], [6.157, 7.719, 6.459], [3.185, 0.363, 3.259], [7.431, 2.286, 6.357], [1.719, 1.932, 5.178], [9.525, 8.523, 9.558], [9.791, 0.581, 6.945], [8.406, 0.851, 0.63], [9.431, 6.772, 2.144]], "B": [[1.193, 5.59, 3.066], [3.862, 8.025, 4.981], [7.846, 9.788, 4.339], [3.565, 5.883, 3.698], [7.354, 7.447, 3.717], [4.876, 7.679, 0.808], [7.334, 5.598, 5.723], [2.875, 4.286, 6.319]], "O": [[8.284, 9.834, 9.585], [4.787, 5.273, 3.539], [7.293, 8.802, 3.52], [4.594, 5.913, 8.662], [5.068, 3.56, 8.811], [7.199, 0.816, 4.287], [3.948, 1.308, 0.212], [1.066, 3.365, 1.101], [1.137, 7.904, 5.77], [4.766, 0.308, 2.477], [9.864, 0.658, 1.667], [5.549, 6.513, 1.095], [6.85, 1.009, 1.391], [7.451, 3.463, 7.727], [8.613, 5.702, 6.289], [1.025, 6.214, 1.842], [0.892, 8.602, 0.398], [5.735, 2.248, 5.827], [8.842, 2.95, 2.733], [9.953, 8.215, 3.059], [0.037, 2.028, 7.953], [3.665, 0.995, 7.321], [7.43, 8.043, 7.692], [4.329, 7.473, 6.203], [6.28, 5.796, 6.726], [0.047, 4.317, 8.863], [8.558, 2.514, 0.023], [3.53, 7.788, 0.989], [3.872, 4.002, 1.029], [8.95, 9.582, 5.1], [9.169, 5.169, 1.029], [9.008, 2.699, 5.671], [2.641, 3.082, 9.154], [6.756, 4.466, 1.181], [2.413, 5.174, 3.51], [5.587, 8.732, 0.326], [7.747, 6.533, 2.793], [5.903, 0.686, 9.01], [5.852, 9.547, 6.6], [0.066, 9.457, 8.028], [5.581, 2.972, 3.126], [7.435, 5.727, 9.132], [9.949, 7.09, 8.48], [0.738, 2.773, 3.989], [8.016, 0.838, 7.193], [2.44, 7.816, 8.369], [6.96, 7.017, 4.971], [2.149, 5.663, 9.868], [4.034, 4.232, 5.705], [2.447, 5.303, 7.106], [3.346, 1.5, 4.646], [3.471, 7.207, 3.988], [0.011, 5.365, 3.729], [2.253, 1.502, 2.14], [1.963, 3.201, 6.412], [1.68, 9.624, 3.354], [8.642, 7.549, 0.654], [7.139, 4.444, 4.877], [3.954, 9.352, 4.761], [0.879, 0.512, 5.702]], "Ti": [[4.648, 0.639, 5.897], [9.227, 3.815, 4.335], [4.499, 1.826, 8.74]]}}, "structure_relaxed_by_dft": {"cubic_cell_side_angstrom": 10.184, "positions_angstrom": {"Al": [[8.424, 6.505, 7.856], [0.632, 4.925, 0.322], [5.408, 3.804, 4.701], [0.607, 9.331, 1.992], [5.351, 0.21, 0.696], [8.264, 3.696, 1.281], [0.537, 2.175, 2.333], [2.753, 2.591, 0.847], [2.206, 7.445, 10.15], [3.639, 4.656, 9.545], [5.247, 4.499, 2.0], [6.185, 4.819, 8.228], [7.104, 9.807, 8.128], [7.321, 6.23, 0.699], [0.916, 8.031, 7.445], [3.474, 6.663, 7.551], [6.15, 1.331, 2.962], [8.935, 3.099, 8.596], [1.266, 3.275, 8.067], [0.471, 9.044, 4.649], [6.157, 7.721, 6.462], [3.19, 0.357, 3.257], [7.428, 2.28, 6.348], [1.725, 1.936, 5.18], [9.514, 8.526, 9.551], [9.787, 0.578, 6.937], [8.409, 0.856, 0.633], [9.421, 6.778, 2.141]], "B": [[1.187, 5.589, 3.057], [3.852, 8.03, 4.99], [7.844, 9.788, 4.334], [3.56, 5.882, 3.697], [7.347, 7.446, 3.707], [4.877, 7.664, 0.819], [7.338, 5.605, 5.711], [2.876, 4.288, 6.318]], "O": [[8.282, 9.84, 9.586], [4.786, 5.277, 3.537], [7.288, 8.801, 3.514], [4.596, 5.911, 8.668], [5.062, 3.557, 8.793], [7.191, 0.822, 4.281], [3.949, 1.305, 0.219], [1.069, 3.371, 1.107], [1.148, 7.906, 5.769], [4.769, 0.313, 2.472], [9.86, 0.664, 1.678], [5.548, 6.49, 1.109], [6.852, 1.017, 1.386], [7.448, 3.456, 7.723], [8.624, 5.712, 6.28], [1.013, 6.221, 1.832], [0.882, 8.603, 0.4], [5.732, 2.25, 5.826], [8.844, 2.95, 2.736], [9.945, 8.214, 3.06], [0.034, 2.02, 7.951], [3.668, 0.993, 7.32], [7.431, 8.04, 7.703], [4.326, 7.48, 6.215], [6.29, 5.799, 6.732], [0.049, 4.309, 8.862], [8.566, 2.514, 0.023], [3.527, 7.778, 0.994], [3.875, 4.003, 1.029], [8.949, 9.58, 5.1], [9.16, 5.168, 1.029], [9.005, 2.686, 5.663], [2.639, 3.077, 9.16], [6.755, 4.448, 1.164], [2.409, 5.173, 3.496], [5.593, 8.72, 0.338], [7.739, 6.526, 2.784], [5.893, 0.679, 9.011], [5.858, 9.546, 6.595], [0.058, 9.445, 8.016], [5.583, 2.984, 3.118], [7.438, 5.716, 9.129], [9.95, 7.08, 8.485], [0.744, 2.778, 3.989], [8.013, 0.835, 7.188], [2.437, 7.819, 8.375], [6.964, 7.017, 4.97], [2.146, 5.663, 9.868], [4.033, 4.223, 5.696], [2.449, 5.312, 7.103], [3.347, 1.503, 4.641], [3.456, 7.199, 4.011], [0.006, 5.37, 3.724], [2.251, 1.501, 2.144], [1.957, 3.2, 6.415], [1.684, 9.616, 3.358], [8.633, 7.545, 0.644], [7.139, 4.443, 4.872], [3.959, 9.356, 4.754], [0.88, 0.517, 5.699]], "Ti": [[4.651, 0.642, 5.892], [9.237, 3.811, 4.34], [4.491, 1.822, 8.741]]}}, "run_times": ["melt and quench on the learned potential PET-MAD-S 1.6 (with VASP's single points, to correct its pressure), 6 runs (99 to 102 atoms): 7,430 to 9,478 s each on 4 vCPUs (AMD EPYC).", "r²SCAN+rVV10 relaxation in VASP, 6 runs (99 to 102 atoms): 229 to 487 s each on 16 vCPUs (AMD EPYC, Intel Xeon).", "r²SCAN response to a field in VASP, 4 runs (99 atoms): 725 to 1,051 s each on 16 vCPUs (AMD EPYC, Intel Xeon).", "r²SCAN+rVV10 force constants in VASP, 4 runs (99 atoms): 498 to 594 s each on 16 vCPUs (AMD EPYC, Intel Xeon).", "r²SCAN+rVV10 elastic constants in VASP, 6 runs (99 to 102 atoms): 529 to 1,018 s each on 16 vCPUs (AMD EPYC, Intel Xeon).", "HSE06 levels in VASP, 4 runs (99 atoms): 90 to 149 s each on 16 vCPUs (AMD EPYC, Intel Xeon).", "r²SCAN optical spectrum in VASP, 4 runs (99 atoms): 384 to 457 s each on 16 vCPUs (AMD EPYC, Intel Xeon)."]}